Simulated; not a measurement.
{"material": "amorphous BaO on SiGe", "family": "amorphous insulators on silicon, germanium and other cubic channels", "design": {"channel": "SiGe", "host": "Ba", "guest": null, "share": 0.1, "nitrogen": 0}, "what": "one periodic stack of amorphous BaO and SiGe(001), with two interfaces", "formula": "Ba51Ge44O67Si44", "method": "A stack is periodic, with two abrupt interfaces on SiGe(001), and has no native oxide, interlayer, hydrogen or fixed charge. The insulator has just enough extra anions to take the electrons of the faces' cut bonds. The channel is an unstrained, ordered cell of eight atoms, and not a random alloy. The insulator was melted and quenched between the faces by the learned potential PET-MAD, with every mass set to 25 u, under restraints that keep the channel whole, its back bonds free of anions, the anions apart and the film unpolarised. Then r²SCAN relaxed it for up to about eight steps at one k-point, with the channel's inner planes held, and lined up the two sides by the potentials at their atoms. The insulator's edges are medians over 6 cells of the glass alone, which PET-MAD quenched and r²SCAN relaxed. They are from PBE0 with 1/ε∞ of exact exchange, in one snapshot of PET-MAD's zero-point and 300 K vibrations. The channel's edges are HSE06's at r²SCAN's lattice, with the valence edge raised as spin–orbit coupling raises r²SCAN's. The code is our DFT code, but for the channel's lattice and spin–orbit shift and the glass's ε∞, which are VASP's.", "check_against_measurements": {"summary": "This method failed its check, against internal photoemission from one group on 12 channels and photoemission from seven groups on silicon. Between channels, a change in the insulator's conduction edge over the channel's valence edge was 0.68 eV off (root mean square), where 0.5 was allowed and predicting no change gives 0.70. A change of insulator was 0.69 eV off for electrons, against 0.64, and 0.87 for holes, against 0.92. Without silica, both were about twice as far off as predicting no change. Against internal photoemission, the conduction edges of insulators other than silica lay 0.5 eV too low on silicon, on average, and 0.5 eV too high on germanium. Barriers for holes were 0.7 eV too high on average, and Al₂O₃'s and HfO₂'s on silicon 0.9 to 2.3 eV too high. Nine of the alloy channels weren't compared, SiGe among them. The channel's gap, which the barrier for electrons subtracts, is unchecked, as are the density, the permittivity and the bonds.", "properties": {}}, "caveats": ["The potential feels no long-range field, and it sets where the ions near the interface end up, and so the interface's dipole. Melting eight pairs again in r²SCAN moved their mean barriers by up to 0.7 eV, and the standard errors leave that out.", "A stack has a gap if r²SCAN gives it over 0.3 eV at its one k-point. The others are averaged in, and the mean is unsound if they are the majority.", "By our own rule, a cell is partly crystallised if its cations' strongest Bragg peak is over half a perfect crystal's. Glassy ones have 0.15 to 0.4 of it, and some lie between.", "The hybrid's gaps of these glasses can miss those of real films by about 2 eV either way. Silica's is 9.9 eV against a measured 8.9 (Afanas'ev and Stesmans, 2000)."], "this_stack": {"electron_barrier_ev": 1.171, "hole_barrier_ev": 1.645, "r2scan_gap_at_one_k_point_ev": 1.095}, "mean_of_all_stacks": {"electron_barrier_ev": 0.927, "hole_barrier_ev": 1.889, "percent_with_a_gap": 80.0}, "partly_crystallised": false, "strongest_bragg_peak_of_the_cations": 0.253, "mean_atom_of_the_channel_faces": {"bonds_to_insulator_anions": 2.0, "bonds_to_insulator_cations": 0.0, "bonds_along_the_face": 0.0, "share_with_under_four_bonds": 0.0}, "largest_force_left_ev_angstrom": 0.207, "quench_ps": 13.8, "structure_from_learned_potential": {"lattice_angstrom": [[11.106, 0.0, 0.0], [0.0, 11.106, 0.0], [0.0, 0.0, 38.802]], "sites_fractional": [["Si", 0.0148, 0.0195, 0.3587], ["Ge", 0.2366, 0.2304, 0.3583], ["Si", 0.0314, 0.5095, 0.3617], ["Ge", 0.2262, 0.7391, 0.3573], ["Si", 0.5317, 0.0056, 0.3577], ["Ge", 0.728, 0.2389, 0.3568], ["Si", 0.5205, 0.519, 0.3566], ["Ge", 0.7446, 0.7329, 0.3563], ["Si", 0.1258, 0.3747, 0.3232], ["Ge", 0.3832, 0.1152, 0.324], ["Si", 0.1116, 0.8764, 0.3222], ["Ge", 0.3797, 0.6294, 0.3227], ["Si", 0.614, 0.374, 0.3209], ["Ge", 0.8818, 0.1304, 0.3228], ["Si", 0.6309, 0.8742, 0.3206], ["Ge", 0.8881, 0.613, 0.3238], ["Si", 0.0043, 0.2536, 0.2865], ["Ge", 0.2464, 0.9978, 0.2873], ["Si", 0.9992, 0.7465, 0.2865], ["Ge", 0.2497, 0.5014, 0.2871], ["Si", 0.4975, 0.2457, 0.2863], ["Ge", 0.7532, 0.004, 0.2863], ["Si", 0.5036, 0.752, 0.2861], ["Ge", 0.7483, 0.4984, 0.287], ["Si", 0.1223, 0.125, 0.2504], ["Ge", 0.3778, 0.375, 0.2504], ["Si", 0.1223, 0.625, 0.2504], ["Ge", 0.3778, 0.875, 0.2504], ["Si", 0.6223, 0.125, 0.2504], ["Ge", 0.8778, 0.375, 0.2504], ["Si", 0.6223, 0.625, 0.2504], ["Ge", 0.8778, 0.875, 0.2504], ["Si", 0.0027, 0.0, 0.2147], ["Ge", 0.2472, 0.25, 0.2147], ["Si", 0.0027, 0.5, 0.2147], ["Ge", 0.2472, 0.75, 0.2147], ["Si", 0.5027, 0.0, 0.2147], ["Ge", 0.7472, 0.25, 0.2147], ["Si", 0.5027, 0.5, 0.2147], ["Ge", 0.7472, 0.75, 0.2147], ["Si", 0.1223, 0.375, 0.1789], ["Ge", 0.3778, 0.125, 0.1789], ["Si", 0.1223, 0.875, 0.1789], ["Ge", 0.3778, 0.625, 0.1789], ["Si", 0.6223, 0.375, 0.1789], ["Ge", 0.8778, 0.125, 0.1789], ["Si", 0.6223, 0.875, 0.1789], ["Ge", 0.8778, 0.625, 0.1789], ["Si", 0.0027, 0.25, 0.1431], ["Ge", 0.2472, 0.0, 0.1431], ["Si", 0.0027, 0.75, 0.1431], ["Ge", 0.2472, 0.5, 0.1431], ["Si", 0.5027, 0.25, 0.1431], ["Ge", 0.7472, 0.0, 0.1431], ["Si", 0.5027, 0.75, 0.1431], ["Ge", 0.7472, 0.5, 0.1431], ["Si", 0.1223, 0.125, 0.1073], ["Ge", 0.3778, 0.375, 0.1073], ["Si", 0.1223, 0.625, 0.1073], ["Ge", 0.3778, 0.875, 0.1073], ["Si", 0.6223, 0.125, 0.1073], ["Ge", 0.8778, 0.375, 0.1073], ["Si", 0.6223, 0.625, 0.1073], ["Ge", 0.8778, 0.875, 0.1073], ["Si", 0.0043, 0.0005, 0.0708], ["Ge", 0.2479, 0.2473, 0.0712], ["Si", 0.0019, 0.5049, 0.0726], ["Ge", 0.2486, 0.7472, 0.0697], ["Si", 0.5029, 0.0021, 0.0715], ["Ge", 0.7479, 0.2468, 0.0703], ["Si", 0.5019, 0.5028, 0.0709], ["Ge", 0.7441, 0.751, 0.071], ["Si", 0.1229, 0.3817, 0.0382], ["Ge", 0.378, 0.1219, 0.0348], ["Si", 0.1202, 0.8735, 0.0345], ["Ge", 0.384, 0.6267, 0.0324], ["Si", 0.6175, 0.3739, 0.0358], ["Ge", 0.8855, 0.127, 0.0339], ["Si", 0.6187, 0.8782, 0.0348], ["Ge", 0.8816, 0.6302, 0.0365], ["Si", 0.9885, 0.2816, 0.0024], ["Ge", 0.2592, 0.9835, 0.9979], ["Si", 0.9825, 0.7691, 0.999], ["Ge", 0.2575, 0.486, 0.9987], ["Si", 0.4801, 0.2671, 0.0003], ["Ge", 0.7654, 0.9863, 0.9992], ["Si", 0.4848, 0.7746, 0.9967], ["Ge", 0.7629, 0.4892, 0.0028], ["Ba", 0.9615, 0.7593, 0.8364], ["O", 0.0083, 0.646, 0.7708], ["O", 0.7085, 0.9454, 0.6132], ["Ba", 0.0368, 0.3479, 0.5387], ["Ba", 0.0007, 0.4231, 0.6694], ["Ba", 0.8515, 0.7318, 0.7268], ["O", 0.5715, 0.1635, 0.7211], ["O", 0.4124, 0.1215, 0.6331], ["Ba", 0.7738, 0.5148, 0.4211], ["O", 0.2089, 0.2447, 0.5654], ["O", 0.2949, 0.6836, 0.7347], ["O", 0.8214, 0.5739, 0.6789], ["Ba", 0.702, 0.2575, 0.5018], ["Ba", 0.3545, 0.548, 0.6742], ["O", 0.1353, 0.9381, 0.4671], ["O", 0.4857, 0.0821, 0.4638], ["O", 0.9872, 0.4526, 0.3975], ["Ba", 0.3514, 0.1714, 0.698], ["Ba", 0.9688, 0.483, 0.9389], ["O", 0.2385, 0.034, 0.9557], ["O", 0.8703, 0.2571, 0.638], ["Ba", 0.9733, 0.107, 0.9244], ["O", 0.7316, 0.0075, 0.9552], ["O", 0.018, 0.7134, 0.9622], ["Ba", 0.6725, 0.6623, 0.6379], ["O", 0.7951, 0.8518, 0.4848], ["O", 0.2254, 0.5112, 0.9547], ["Ba", 0.1582, 0.8605, 0.7691], ["Ba", 0.2898, 0.0152, 0.4253], ["Ba", 0.2631, 0.8393, 0.6749], ["O", 0.6289, 0.6161, 0.3664], ["O", 0.1258, 0.1108, 0.3706], ["O", 0.8785, 0.8693, 0.9893], ["Ba", 0.7832, 0.7805, 0.9306], ["O", 0.538, 0.3049, 0.5559], ["O", 0.2359, 0.3744, 0.7031], ["Ba", 0.1854, 0.5122, 0.7561], ["Ba", 0.986, 0.2208, 0.4275], ["Ba", 0.521, 0.2617, 0.78], ["O", 0.0548, 0.2603, 0.9662], ["O", 0.7443, 0.5399, 0.9597], ["O", 0.1913, 0.0, 0.717], ["Ba", 0.6848, 0.3563, 0.6915], ["Ba", 0.9507, 0.0029, 0.5067], ["Ba", 0.8921, 0.0647, 0.6014], ["O", 0.4633, 0.3751, 0.8968], ["O", 0.9264, 0.3186, 0.723], ["O", 0.1547, 0.8567, 0.853], ["O", 0.2767, 0.2611, 0.4012], ["Ba", 0.8717, 0.6513, 0.5132], ["O", 0.8232, 0.9323, 0.6985], ["O", 0.1389, 0.1869, 0.8837], ["O", 0.8306, 0.1326, 0.4641], ["Ba", 0.1084, 0.1948, 0.7603], ["Ba", 0.7345, 0.9766, 0.4278], ["O", 0.3688, 0.8615, 0.9874], ["O", 0.8515, 0.2082, 0.5495], ["Ba", 0.4661, 0.7167, 0.4183], ["O", 0.3994, 0.9823, 0.5451], ["O", 0.0739, 0.6354, 0.4797], ["O", 0.0156, 0.6135, 0.8858], ["O", 0.2555, 0.7937, 0.3993], ["Ba", 0.2847, 0.2636, 0.9297], ["Ba", 0.8488, 0.4378, 0.7707], ["O", 0.9819, 0.0003, 0.7803], ["Ba", 0.2764, 0.0622, 0.8478], ["Ba", 0.3893, 0.3348, 0.6027], ["Ba", 0.9067, 0.1062, 0.8354], ["Ba", 0.0145, 0.738, 0.6091], ["O", 0.6208, 0.4591, 0.7491], ["O", 0.8734, 0.37, 0.994], ["O", 0.7824, 0.7545, 0.4], ["O", 0.8702, 0.5662, 0.5762], ["O", 0.124, 0.6191, 0.3726], ["Ba", 0.5192, 0.5225, 0.5098], ["Ba", 0.4988, 0.9989, 0.941], ["Ba", 0.6171, 0.9684, 0.6723], ["O", 0.4834, 0.0421, 0.8799], ["O", 0.1789, 0.6435, 0.6463], ["O", 0.7519, 0.2965, 0.3983], ["Ba", 0.5507, 0.9061, 0.5017], ["O", 0.5212, 0.7558, 0.6798], ["O", 0.5545, 0.4619, 0.6386], ["O", 0.6764, 0.8275, 0.7719], ["O", 0.4674, 0.4858, 0.3938], ["O", 0.492, 0.935, 0.3919], ["O", 0.4399, 0.7241, 0.4813], ["O", 0.6819, 0.131, 0.8176], ["O", 0.6241, 0.1145, 0.3703], ["Ba", 0.7518, 0.3825, 0.5934], ["O", 0.067, 0.8718, 0.5564], ["O", 0.3749, 0.3685, 0.9906], ["O", 0.7253, 0.4838, 0.4832], ["O", 0.9817, 0.3026, 0.8057], ["O", 0.085, 0.948, 0.6382], ["Ba", 0.5545, 0.0745, 0.5833], ["Ba", 0.9916, 0.0662, 0.6856], ["Ba", 0.629, 0.2362, 0.883], ["Ba", 0.2218, 0.0274, 0.588], ["Ba", 0.619, 0.9211, 0.837], ["Ba", 0.33, 0.1985, 0.5078], ["O", 0.5244, 0.2204, 0.9634], ["Ba", 0.5129, 0.501, 0.9436], ["Ba", 0.5326, 0.6792, 0.7434], ["O", 0.4097, 0.386, 0.4743], ["Ba", 0.2058, 0.4627, 0.4478], ["Ba", 0.502, 0.2743, 0.4231], ["O", 0.3093, 0.1899, 0.7901], ["O", 0.5474, 0.7457, 0.96], ["O", 0.8759, 0.274, 0.8913], ["Ba", 0.1771, 0.7362, 0.9104], ["Ba", 0.0249, 0.7808, 0.4292], ["O", 0.804, 0.884, 0.8726], ["Ba", 0.2189, 0.7919, 0.5104], ["Ba", 0.0488, 0.3786, 0.8599], ["O", 0.115, 0.2925, 0.4801], ["Ba", 0.7558, 0.0331, 0.7554], ["O", 0.9491, 0.9824, 0.3938]]}, "structure_after_r2scan": {"lattice_angstrom": [[11.106, 0.0, 0.0], [0.0, 11.106, 0.0], [0.0, 0.0, 38.802]], "sites_fractional": [["Si", 0.0129, 0.016, 0.3586], ["Ge", 0.2348, 0.2271, 0.3586], ["Si", 0.0291, 0.5063, 0.3605], ["Ge", 0.225, 0.7354, 0.3559], ["Si", 0.528, 0.0037, 0.3576], ["Ge", 0.7245, 0.2357, 0.3567], ["Si", 0.52, 0.5133, 0.3565], ["Ge", 0.7417, 0.7285, 0.3562], ["Si", 0.1253, 0.3705, 0.3231], ["Ge", 0.3805, 0.1142, 0.3239], ["Si", 0.1106, 0.873, 0.3217], ["Ge", 0.3796, 0.6262, 0.3227], ["Si", 0.6134, 0.3697, 0.3204], ["Ge", 0.8795, 0.1284, 0.323], ["Si", 0.6291, 0.8715, 0.321], ["Ge", 0.8855, 0.612, 0.3233], ["Si", 0.0021, 0.2515, 0.2863], ["Ge", 0.2449, 0.9962, 0.287], ["Si", 0.9974, 0.745, 0.286], ["Ge", 0.2484, 0.4991, 0.2869], ["Si", 0.4954, 0.2438, 0.2859], ["Ge", 0.7511, 0.0016, 0.2863], ["Si", 0.5023, 0.7505, 0.2861], ["Ge", 0.7465, 0.4964, 0.2867], ["Si", 0.1223, 0.125, 0.2504], ["Ge", 0.3778, 0.375, 0.2504], ["Si", 0.1223, 0.625, 0.2504], ["Ge", 0.3778, 0.875, 0.2504], ["Si", 0.6223, 0.125, 0.2504], ["Ge", 0.8778, 0.375, 0.2504], ["Si", 0.6223, 0.625, 0.2504], ["Ge", 0.8778, 0.875, 0.2504], ["Si", 0.0027, 0.0, 0.2147], ["Ge", 0.2472, 0.25, 0.2147], ["Si", 0.0027, 0.5, 0.2147], ["Ge", 0.2472, 0.75, 0.2147], ["Si", 0.5027, 0.0, 0.2147], ["Ge", 0.7472, 0.25, 0.2147], ["Si", 0.5027, 0.5, 0.2147], ["Ge", 0.7472, 0.75, 0.2147], ["Si", 0.1223, 0.375, 0.1789], ["Ge", 0.3778, 0.125, 0.1789], ["Si", 0.1223, 0.875, 0.1789], ["Ge", 0.3778, 0.625, 0.1789], ["Si", 0.6223, 0.375, 0.1789], ["Ge", 0.8778, 0.125, 0.1789], ["Si", 0.6223, 0.875, 0.1789], ["Ge", 0.8778, 0.625, 0.1789], ["Si", 0.0027, 0.25, 0.1431], ["Ge", 0.2472, 0.0, 0.1431], ["Si", 0.0027, 0.75, 0.1431], ["Ge", 0.2472, 0.5, 0.1431], ["Si", 0.5027, 0.25, 0.1431], ["Ge", 0.7472, 0.0, 0.1431], ["Si", 0.5027, 0.75, 0.1431], ["Ge", 0.7472, 0.5, 0.1431], ["Si", 0.1223, 0.125, 0.1073], ["Ge", 0.3778, 0.375, 0.1073], ["Si", 0.1223, 0.625, 0.1073], ["Ge", 0.3778, 0.875, 0.1073], ["Si", 0.6223, 0.125, 0.1073], ["Ge", 0.8778, 0.375, 0.1073], ["Si", 0.6223, 0.625, 0.1073], ["Ge", 0.8778, 0.875, 0.1073], ["Si", 0.0024, 0.002, 0.0712], ["Ge", 0.2472, 0.2479, 0.0717], ["Si", 0.0016, 0.5045, 0.0728], ["Ge", 0.2485, 0.7481, 0.0704], ["Si", 0.5016, 0.0021, 0.0718], ["Ge", 0.7477, 0.2486, 0.0706], ["Si", 0.5023, 0.5017, 0.0712], ["Ge", 0.7457, 0.7502, 0.0711], ["Si", 0.1205, 0.3794, 0.0384], ["Ge", 0.3772, 0.1232, 0.0353], ["Si", 0.1201, 0.8753, 0.0356], ["Ge", 0.3839, 0.6271, 0.0336], ["Si", 0.6182, 0.3741, 0.0355], ["Ge", 0.8839, 0.1287, 0.0341], ["Si", 0.6181, 0.8772, 0.0357], ["Ge", 0.8829, 0.6293, 0.036], ["Si", 0.9861, 0.282, 0.0017], ["Ge", 0.258, 0.9837, 0.9989], ["Si", 0.9821, 0.7755, 0.9998], ["Ge", 0.259, 0.4848, 0.0008], ["Si", 0.4789, 0.2675, 0.0005], ["Ge", 0.762, 0.9873, 0.0004], ["Si", 0.4836, 0.7756, 0.998], ["Ge", 0.763, 0.4891, 0.002], ["Ba", 0.9371, 0.7565, 0.837], ["O", 0.968, 0.6543, 0.7732], ["O", 0.6746, 0.8934, 0.6117], ["Ba", 0.0221, 0.3223, 0.5398], ["Ba", 0.0067, 0.4001, 0.6651], ["Ba", 0.8312, 0.6787, 0.7156], ["O", 0.5656, 0.1505, 0.7197], ["O", 0.3954, 0.0889, 0.6326], ["Ba", 0.7703, 0.5108, 0.4217], ["O", 0.203, 0.2205, 0.5672], ["O", 0.2581, 0.6732, 0.7333], ["O", 0.8329, 0.5764, 0.6574], ["Ba", 0.6899, 0.2419, 0.5048], ["Ba", 0.3452, 0.512, 0.6793], ["O", 0.13, 0.9245, 0.4668], ["O", 0.4746, 0.0728, 0.4653], ["O", 0.984, 0.4507, 0.3965], ["Ba", 0.3356, 0.1426, 0.6968], ["Ba", 0.9886, 0.5047, 0.9436], ["O", 0.2374, 0.0287, 0.9563], ["O", 0.8556, 0.2105, 0.6447], ["Ba", 0.9466, 0.1148, 0.9237], ["O", 0.728, 0.0087, 0.9566], ["O", 0.0226, 0.7284, 0.9624], ["Ba", 0.6355, 0.65, 0.6338], ["O", 0.7705, 0.8434, 0.4855], ["O", 0.2248, 0.5142, 0.9575], ["Ba", 0.1268, 0.8581, 0.7682], ["Ba", 0.2811, 0.0102, 0.4256], ["Ba", 0.2421, 0.8049, 0.6758], ["O", 0.628, 0.6106, 0.366], ["O", 0.1243, 0.107, 0.3701], ["O", 0.873, 0.8694, 0.9912], ["Ba", 0.7746, 0.7779, 0.932], ["O", 0.5356, 0.2701, 0.5591], ["O", 0.2135, 0.3378, 0.7023], ["Ba", 0.1262, 0.5056, 0.753], ["Ba", 0.9746, 0.2153, 0.427], ["Ba", 0.5027, 0.2487, 0.7766], ["O", 0.0526, 0.2581, 0.9656], ["O", 0.742, 0.5437, 0.9598], ["O", 0.1742, 0.9839, 0.715], ["Ba", 0.6791, 0.339, 0.6912], ["Ba", 0.9375, 0.9897, 0.5051], ["Ba", 0.8691, 0.0031, 0.5989], ["O", 0.4512, 0.3846, 0.8974], ["O", 0.9276, 0.4047, 0.7256], ["O", 0.1315, 0.8658, 0.8509], ["O", 0.275, 0.2567, 0.4014], ["Ba", 0.8657, 0.6363, 0.5131], ["O", 0.7937, 0.892, 0.6998], ["O", 0.1206, 0.1957, 0.8849], ["O", 0.8184, 0.1273, 0.4632], ["Ba", 0.0948, 0.1958, 0.7572], ["Ba", 0.726, 0.9657, 0.4282], ["O", 0.3688, 0.8636, 0.9895], ["O", 0.84, 0.1725, 0.552], ["Ba", 0.4587, 0.7093, 0.4171], ["O", 0.3686, 0.9469, 0.545], ["O", 0.0584, 0.626, 0.4773], ["O", 0.0075, 0.6197, 0.8873], ["O", 0.2528, 0.7904, 0.3978], ["Ba", 0.2751, 0.2586, 0.93], ["Ba", 0.8197, 0.4465, 0.7781], ["O", 0.9574, 0.0118, 0.7757], ["Ba", 0.2552, 0.0701, 0.8466], ["Ba", 0.3809, 0.3083, 0.6039], ["Ba", 0.8855, 0.1094, 0.8321], ["Ba", 0.9945, 0.6817, 0.6113], ["O", 0.6134, 0.4636, 0.7455], ["O", 0.872, 0.3699, 0.9921], ["O", 0.7806, 0.749, 0.3997], ["O", 0.8942, 0.5015, 0.5684], ["O", 0.1244, 0.6142, 0.3708], ["Ba", 0.5084, 0.5143, 0.5088], ["Ba", 0.4944, 0.9998, 0.9423], ["Ba", 0.5953, 0.9503, 0.6714], ["O", 0.4547, 0.0509, 0.8822], ["O", 0.1652, 0.5923, 0.648], ["O", 0.7473, 0.296, 0.3977], ["Ba", 0.5347, 0.8901, 0.5008], ["O", 0.499, 0.7392, 0.6813], ["O", 0.538, 0.4342, 0.6427], ["O", 0.6137, 0.8268, 0.7804], ["O", 0.469, 0.4777, 0.3938], ["O", 0.4863, 0.934, 0.3918], ["O", 0.4249, 0.7069, 0.4797], ["O", 0.6594, 0.1326, 0.8165], ["O", 0.6219, 0.1114, 0.3701], ["Ba", 0.7531, 0.3422, 0.5966], ["O", 0.032, 0.8575, 0.5559], ["O", 0.3731, 0.3676, 0.9913], ["O", 0.7095, 0.4712, 0.4825], ["O", 0.978, 0.3082, 0.8044], ["O", 0.0564, 0.9037, 0.6388], ["Ba", 0.5288, 0.0385, 0.5822], ["Ba", 0.9676, 0.028, 0.6844], ["Ba", 0.6082, 0.2379, 0.8816], ["Ba", 0.1968, 0.0015, 0.5895], ["Ba", 0.5924, 0.9238, 0.8397], ["Ba", 0.3151, 0.1829, 0.5084], ["O", 0.5219, 0.2207, 0.9635], ["Ba", 0.5051, 0.5048, 0.9446], ["Ba", 0.498, 0.6767, 0.7462], ["O", 0.4, 0.3721, 0.4758], ["Ba", 0.1988, 0.4505, 0.448], ["Ba", 0.5007, 0.2666, 0.4252], ["O", 0.2931, 0.1714, 0.7871], ["O", 0.5437, 0.7466, 0.9609], ["O", 0.8479, 0.2622, 0.8858], ["Ba", 0.1669, 0.7627, 0.9071], ["Ba", 0.025, 0.7698, 0.4269], ["O", 0.7845, 0.8815, 0.8737], ["Ba", 0.2048, 0.7807, 0.5116], ["Ba", 0.0236, 0.3808, 0.8612], ["O", 0.1081, 0.2777, 0.4787], ["Ba", 0.7279, 0.9981, 0.7554], ["O", 0.9478, 0.9776, 0.3936]]}, "definitions": "The barrier for holes is the channel's valence edge less the insulator's, and that for electrons is the insulator's conduction edge less the channel's. By our own rule, the glass's valence edge passes over one filled level for every 20 anions, which in oxides usually puts it 0.2 to 0.7 eV under the highest, and with nitrogen can put it further. Its conduction edge passes over up to as many empty levels that are spread over fewer than ten atoms.", "run_times": ["r²SCAN and HSE06 on the channel's crystal in our DFT code (8 atoms): 40 s on 16 vCPUs (AMD EPYC).", "melt, quench and vibrations of the glass with PET-MAD, 6 runs (88 atoms): 935 to 1,506 s each on 4 vCPUs (AMD EPYC).", "r²SCAN relaxation of the glass in our DFT code, 6 runs (88 atoms): 201 to 2,735 s each on 16 vCPUs (AMD EPYC, Intel Xeon).", "levels of the glass in our DFT code, once with HSE06 and twice with dielectric-dependent PBE0, 6 runs (88 atoms): 299 to 526 s each on 16 vCPUs (AMD EPYC, Intel Xeon).", "melt and quench of the insulator on the channel with PET-MAD, 10 runs (206 atoms): 515 to 1,121 s each on 16 vCPUs (AMD EPYC, Intel Xeon).", "r²SCAN relaxation of the stack in our DFT code, 10 runs (206 atoms): 243 to 669 s each on 16 vCPUs (AMD EPYC, Intel Xeon)."]}